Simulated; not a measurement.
{"formula": "InGeSe", "space_group": "R-3m", "property": "point defect", "of": {"defect": "N on Se's site"}, "method": {"name": "HSE06 supercell at one k-point, with the atoms held where r²SCAN+rVV10 left them after a search in PBEsol, and corrected for its size", "program": "VASP 6.6.1, with our DFT code for the band gap and the permittivities, and pydefect 0.10.1 for the correction", "known_error": "Only two deep acceptors' levels were checked, which were 0.06 and 0.13 eV deeper than measured."}, "notes": ["Charges from +1 to −1 were calculated, in a supercell of 48 atoms whose images lie 10.6 Å apart. There, at one mean-value k-point, away from Γ, VASP relaxed eight defect structures with PBEsol, and then, with r²SCAN+rVV10, the best at each charge that the defect held. A relaxation stops, often at its first step in the second functional, once it is predicted to gain under 4 meV more in the first or 8 meV in the second, and that gain is counted. One that runs out of steps may have up to 50 meV left. The size correction (after Kumagai and Oba) uses a static permittivity of 8.6 to 12.0 by axis, from our DFT code's perturbation theory with r²SCAN. That functional gives this crystal a direct gap of only 0.43 eV, so the permittivity is a rough one, from a coarse k-mesh that avoids the points of high symmetry.", "Only the nearest neighbours are listed, so longer bonds may be left out."], "caution": "Some of these results are doubtful; see the notes after them.", "structure": {"cell": {"a": 4.016, "c": 35.146}, "sites": [["In", "6c", 0, 0, 0.2529], ["Ge", "6c", 0, 0, 0.1784], ["Se", "6c", 0, 0, 0.3779]], "relaxed_in": "r²SCAN+rVV10", "starting_structure": "a calculated one from the Alexandria database"}, "values": {"host_band_gap_eV": 0.75, "stable_charges": [0, -1], "transition_levels": [{"charges": "0/-1", "above_valence_band_eV": null, "below_conduction_band_eV": null}]}, "ground_state": {"method": "r²SCAN+rVV10", "program": "our DFT code", "energy_above_hull_meV_per_atom": 6, "magnetic_order": "none"}, "notes_on_the_results": {"notes": ["VASP then ran HSE06 on two of the defect's structures and on the perfect cell, with the atoms held. Those are the states that were stable in r²SCAN or might become so, and the hybrid hasn't tested any other charge. The valence-band top is the perfect cell's highest level, moved by r²SCAN's step from its k-point to the true top, and the gap of 0.7 eV is HSE06's by our DFT code.", "A carrier is widely spread in the hybrid. In so small a cell its exchange with itself and the size correction then make its level too deep, so that isn't settled. In our tests such acceptors came out 0.15 to 0.35 eV deeper than measured.", "As the Fermi level rises through the gap, the defect's charge goes from 0 to −1. (0/−1) isn't settled, and came out 0.10 eV above the valence-band top and 0.65 eV below the conduction-band bottom. No positive state was found to be stable in the gap.", "Counting from the valence-band top, the study from r²SCAN+rVV10's energies, in the same gap, has (0/−1) shallow, about 0.023 eV from the valence-band top by a hydrogen-like model.", "At a charge of −1, it has 3 In at 2.13 Å, where Se had 3 In at 2.64 Å, and lies 0.5 Å off the site. At a charge of 0, with one unpaired electron and 58% of the atoms' spin on one N, it has 3 In at 2.14 Å, where Se had 3 In at 2.64 Å, and lies 0.7 Å off the site.", "At a charge of 0 a carrier has a wide orbital, which in so small a cell gains up to 0.10 eV too much by exchange with itself, so it may be bound that much less.", "The remaining notes are on the crystal's structure and ground state.", "In r²SCAN+rVV10, a gap as narrow as this crystal's is often half the real one, or less."]}, "run_times": {"this_property": ["Our DFT code, r²SCAN single point, 2 runs (6 atoms): 4 s (100 k-points) and 13 s (338 k-points) on 4 vCPUs.", "Our DFT code, r²SCAN single point with band energies, 3 runs (6 atoms): from 6 s (98 k-points, bands at 4 k-points) to 8 s (169 k-points, bands at 88 k-points) on 4 vCPUs, summing to 21 s.", "Our DFT code, HSE06 single point (6 atoms, 98 k-points): 21 s on 16 vCPUs (AMD EPYC).", "Our DFT code, r²SCAN DFPT permittivity and Born charges with their ground state (6 atoms, 64 k-points): 5.1 min on 4 vCPUs (AMD EPYC).", "Our DFT code, r²SCAN DFPT Γ-point phonons with their ground state (6 atoms, 64 k-points): 9.5 min on 4 vCPUs (AMD EPYC).", "pydefect, finite-size charge corrections, 9 runs: 2 to 3 s each on 4 vCPUs (Intel Xeon), summing to 21 s.", "Its runs, timed or not, include those on the perfect crystal, and the semilocal search for the defect's structures."]}}